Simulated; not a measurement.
{"formula": "SrAcAl3O7", "space_group": "Cmm2", "property": "relaxed structure and formation energy", "method": {"name": "r²SCAN", "program": "dft", "known_error": "On oxides and halides in our tests, it missed measured formation enthalpies by 0.07 eV per atom and volumes by 1% on average."}, "notes": ["A learned potential took the relaxation's first steps, and DFT finished it. No distortion of lower symmetry was looked for, except any that an order of spins or orbitals brings, so the crystal may be unstable against one.", "The values with spin–orbit coupling rest on a further run, with no atom moved. All the others leave it out.", "The hull is built from a list of measured and predicted phases of these elements, in the same method. Most of those were relaxed by a learned potential and then loosely by DFT, which in a few left the potential's cell as it was.", "A label such as Al1 counts that element's sites, in the structure's order.", "The formation energy is relative to fcc Sr (ferromagnetic in r²SCAN, unlike the real metal; the moments lower that metal by about 8 meV per Sr atom), fcc Al, fcc Ac and O₂ molecules.", "Our list of phases has no other structure of this formula, so none was compared.", "Actinium has no stable isotope, so this crystal is radioactive.", "The gap in r²SCAN is typically 20 to 30% too narrow, by our tests."], "values": {"formation_energy_eV_per_atom": -3.446, "energy_above_hull_meV_per_atom": 0, "cohesive_energy_eV_per_atom": 6.44, "band_gap_eV": 4.81, "gap_is_direct": false, "least_direct_gap_eV": 4.97, "density_g_per_cm3": 5.02, "volume_Å3_per_atom": 13.98, "magnetic_order": "none", "formation_energy_with_spin_orbit_eV_per_atom": -3.445, "band_gap_with_spin_orbit_eV": 4.76, "least_direct_gap_with_spin_orbit_eV": 4.91, "dimensions_of_bonding": 3, "is_polar": true, "nearest_neighbours_Å": {"Al–O": 1.73, "Ac–O": 2.47, "Sr–O": 2.53}, "neighbours": {"Sr": "8 O (6 at 2.53 to 2.63 and 2 at 2.99 Å)", "Al1, Al2 and Al3": "4 O at 1.73 to 1.78 Å [AlO₄ tetrahedron, angles 101 to 117°]", "Ac": "8 O at 2.47 to 2.91 Å", "O1": "2 Al at 1.74 Å (132° apart) and 2 Sr at 2.54 Å", "O2": "2 Al at 1.76 Å (133° apart) and 2 Ac at 2.60 Å", "O3": "1 Al at 1.74 Å, 1 Sr at 2.53 Å and 2 Ac at 2.66 Å", "O4": "1 Al at 1.73 Å, 1 Ac at 2.47 Å and 2 Sr at 2.63 Å", "O5": "2 Al at 1.77 and 1.78 Å (119° apart), 1 Ac at 2.58 Å and 1 Sr at 2.99 Å", "O6": "2 Al at 1.77 and 1.78 Å (120° apart), 1 Sr at 2.61 Å and 1 Ac at 2.91 Å"}, "shortest_distances_of_other_pairs_Å": {"Al–Al": 3.06, "Sr–Al": 3.24, "Al–Ac": 3.29, "Sr–Sr": 3.56, "Ac–Ac": 3.76}, "lowest_mixture_of_other_formulas": [{"formula": "SrAl2O4", "space_group": "P2_1", "share_of_atoms": 0.583, "formation_energy_eV_per_atom": -3.323, "structure_is_from": "the Materials Project"}, {"formula": "AcAlO3", "space_group": "Pm-3m", "share_of_atoms": 0.417, "formation_energy_eV_per_atom": -3.597, "structure_is_from": "the Materials Project"}], "energy_above_that_mixture_meV_per_atom": -9}, "structure": {"cell": {"a": 11.136, "b": 11.365, "c": 5.302}, "sites": [["Sr", "4d", 0.16, 0, 0], ["Al", "4c", 0.25, 0.25, 0.4847], ["Al", "4d", 0.355, 0, 0.4529], ["Al", "4e", 0, 0.1395, 0.525], ["Ac", "4e", 0, 0.3347, 0.9828], ["O", "2a", 0, 0, 0.6581], ["O", "2b", 0, 0.5, 0.3207], ["O", "4d", 0.3615, 0, 0.7803], ["O", "4e", 0, 0.1424, 0.1988], ["O", "8f", 0.1243, 0.2109, 0.6704], ["O", "8f", 0.2077, 0.3743, 0.3038]], "relaxed_in": "r²SCAN", "before_relaxation": {"source": "a guess, made by putting other elements into another crystal's structure, and relaxing or resizing it with learned potentials", "space_group": "Cmm2", "cell": {"a": 11.186, "b": 11.307, "c": 5.285}, "sites": [["Sr", "4d", 0.1609, 0, 0], ["Al", "4c", 0.25, 0.25, 0.4859], ["Al", "4d", 0.3545, 0, 0.4557], ["Al", "4e", 0, 0.1397, 0.5252], ["Ac", "4e", 0, 0.3337, 0.9847], ["O", "2a", 0, 0, 0.6605], ["O", "2b", 0, 0.5, 0.3278], ["O", "4d", 0.361, 0, 0.7834], ["O", "4e", 0, 0.1419, 0.1982], ["O", "8f", 0.1236, 0.2125, 0.6699], ["O", "8f", 0.2093, 0.3749, 0.3044]]}}, "notes_on_the_results": {"notes": ["Through its 8 O, Sr shares a face with 1 Sr, edges with 3 Al and 4 Ac, and corners with 7 Al. Through its 4 O, Al1 shares corners with 4 Sr, 4 Al (Al–O–Al 119 to 120°) and 4 Ac. Through its 4 O, Al2 shares edges with 1 Sr and 2 Ac, and corners with 1 Sr, 3 Al (Al–O–Al 120 to 133°) and 2 Ac. Through its 4 O, Al3 shares edges with 2 Sr and 1 Ac, and corners with 2 Sr, 3 Al (Al–O–Al 119 to 132°) and 1 Ac. Through its 8 O, Ac shares a face with 1 Ac, edges with 4 Sr and 3 Al, and corners with 7 Al.", "The relaxed crystal is itself among the listed phases, one built by analogy with a form of SrLaAl₃O₇.", "No moments survive from a start with parallel spins.", "The band gap is indirect, from the zone-boundary point k = (0, 1, 0.5) to Γ. The least direct gap lies at Γ. Here k is in the reciprocal axes of the conventional cell."]}, "run_times": {"relaxation_and_ground_state": ["The learned potential PET-MAD, first guess at the structure, which DFT may not use (24 atoms): 13 s on 4 vCPUs (AMD EPYC).", "r²SCAN single point, 2 runs (24 atoms): 27 s (16 k-points) and 83 s (24 k-points, spin-polarised) on 4 vCPUs (Intel Xeon).", "r²SCAN single point (24 atoms, 128 k-points): 29 s on 16 vCPUs (Intel Xeon).", "r²SCAN relaxation (24 atoms, 24 k-points, 8 steps): 2.9 min on 4 vCPUs (Intel Xeon).", "r²SCAN single point with band energies (24 atoms, 24 k-points, bands at 58 k-points): 14 s on 16 vCPUs (AMD EPYC).", "r²SCAN single point with band energies, 2 runs (24 atoms, 24 k-points): 28 s (bands at 16 k-points) and 52 s (bands at 8 k-points) on 4 vCPUs (Intel Xeon).", "r²SCAN+SOC single point with band energies (24 atoms, 16 k-points, bands at 12 k-points): 3.3 min on 16 vCPUs (Intel Xeon).", "Together these used 89 vCPU-minutes."]}}